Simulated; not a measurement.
{"formula": "TiCr3Al2C2", "space_group": "P3m1", "property": "magnetocrystalline anisotropy and orbital moments", "method": {"name": "r²SCAN with spin–orbit coupling, in the projected form, by second variation, summed by tetrahedra, without the spins' canting", "program": "dft", "known_error": "On 20 ferromagnetic metals in our tests, given their measured structures and orders, it had the measured easy direction for 16 and the anisotropy constant within a factor of two for 10, but another order can reverse its sign. r²SCAN has no unique form for spins that can tilt. On 60 random magnets with small cells, in the DFT code but with smearing, older PAW data and coarser k-meshes, the spin–orbit part in its multicollinear form, which we trust less, differed from the projected form's by a median of 21%, and had the other sign for 6."}, "notes": ["The anisotropy is for 0 K, and includes the dipolar energy. We haven't tested the orbital moments against measurements.", "The remaining notes are on the crystal's structure and ground state.", "r²SCAN puts the magnetic metals Cr, Fe and Co too low in energy beside many of their compounds, so one that has been made can seem unstable, most of all where that element is among its competing phases.", "r²SCAN can give a metal moments that are too large, or that the real one lacks, and can choose the wrong order."], "caution": "The crystal's structure or ground state is in some doubt; see the notes after the results.", "structure": {"cell": {"a": 2.902, "c": 13.006}, "sites": [["Ti", "1a", 0, 0, 0], ["Cr", "1a", 0, 0, 0.3355], ["Cr", "1b", "1/3", "2/3", 0.5004], ["Cr", "1b", "1/3", "2/3", 0.8244], ["Al", "1a", 0, 0, 0.6615], ["Al", "1b", "1/3", "2/3", 0.1765], ["C", "1c", "2/3", "1/3", 0.4169], ["C", "1c", "2/3", "1/3", 0.9054]], "relaxed_in": "r²SCAN", "starting_structure": "a calculated one from the Materials Project"}, "values": {"anisotropy_constant_MJ_per_m3": 0.19, "anisotropy_energy_meV_per_magnetic_atom": 0.037, "easy_axis": "[0.50 1 −0.28]", "hard_axis": "a", "direction_is_clear_of_the_k_point_error": true, "orbital_moments_μB": {"spins along [0.50 1 −0.28]": {"Ti": 0.0, "Cr1": 0.005, "Cr2": 0.004, "Cr3": -0.007}, "spins along [0.50 1 0.13]": {"Ti": -0.005, "Cr1": -0.003, "Cr2": -0.004, "Cr3": -0.001}}}, "ground_state": {"method": "r²SCAN", "program": "dft", "energy_above_hull_meV_per_atom": 96, "magnetic_order": "antiferromagnetic"}, "notes_on_the_results": {"notes": ["In the calculated order, spins are opposed in 2/3 of the Cr1–Cr2 pairs at 2.72 Å and in 2/3 of the Cr1–Cr1 pairs at 2.90 Å. An element's sites are numbered as they come in the structure. The real crystal's pattern can be another.", "Spin–orbit coupling is added to the collinear state by second variation. In r²SCAN the spin moments within atomic spheres are Ti ±0.10, Cr1 ±1.09, Cr2 ±1.44, Cr3 ±1.35, Al1 ±0.03, C1 ±0.09, C2 ±0.04 μB.", "The easiest direction is [0.50 1 −0.28]. Spins along [0.50 1 0.13] cost 0.0370 meV per magnetic atom more, and along a, the hardest, 0.0446. The barrier between the first two is K = 0.187 MJ/m³, to within about 0.007 from the k-points and how they are summed. The order has less symmetry than the crystal, and this is for the domain whose spins are reversed by the shortest step along [110] and kept by that along a.", "In meV per magnetic atom, the energy along [0.50 1 0.13] less that along [0.50 1 −0.28] is made of +0.0347 from spin–orbit coupling in second variation with smearing, +0.0028 from removing the smearing and −0.0006 from the dipolar fields between the atoms (without a sample's shape). Half the change in each element's spin–orbit energy is Ti +0.0031, Cr +0.0310, Al +0.0001, C +0.0002. That splits what two elements cause together equally between them, and would add up to the first part if second order were exact.", "Orbital moments are means over a site's atoms, projected on orthogonalised (Löwdin) atomic orbitals, in second variation, and positive where parallel to the atom's spin.", "The dipolar part is summed over the spin density of the run without spin–orbit coupling. It leaves out each atom's field on itself, taking an atom to be all the points that lie nearest to it. With touching spheres as the atoms, it would be +0.0007 meV per magnetic atom, in place of −0.0006.", "In its projected form, r²SCAN sees the spin density only along the direction that is being tested, so a tilt of the spins away from that direction has no exchange field. Symmetry lets the spins cant when they lie along some of these directions. The projected form leaves out the energy of that canting, which can exceed the whole anisotropy, and reverse its sign.", "The finest k-mesh has 1,600 points. The directions' energies are summed on it by tetrahedra, which have no smearing but converge more slowly with the k-mesh. The density, the spin and orbital moments and the elements' shares have a Gaussian smearing of 0.1 eV. The PAW data and the cutoff, of 528 eV, are the defaults of the DFT code.", "The remaining notes are on the crystal's structure and ground state.", "In its magnetic order, a distortion strains the crystal by up to 0.6% and shifts atoms by up to 0.03 Å, which is averaged out in the structure that is given."]}, "run_times": {"this_property": ["r²SCAN single point (16 atoms, 200 k-points, spin-polarised): 33 s on 8 vCPUs (Intel Xeon).", "NumPy and SciPy, dipolar sum over the spin density: 9 s on 8 vCPUs (Intel Xeon).", "r²SCAN single point with force-theorem magnetic anisotropy, continued from the converged state (16 atoms, 200 k-points, 1,600-point k-mesh for the non-self-consistent bands, spin-polarised): 5.5 min on 8 vCPUs (Intel Xeon).", "Together these used 49 vCPU-minutes."]}}